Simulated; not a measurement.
{"formula": "CuSO4·5H2O", "space_group": "P-1", "property": "each d shell's own U and V, and the gap and moments with them", "method": {"name": "linear response for U and V, starting from the crystal as relaxed in r²SCAN+rVV10", "program": "dft", "settings": {"element": "Cu"}, "run_in": "PBEsol+U+V", "as_run": ["The DFT code calculated U and V by linear response in PBEsol, in the ground state's magnetic order and with no atom moved, and repeated that until they were self-consistent."], "by_quantity": ["band gap, spin moment of Cu: PBEsol with its own U and V"], "in_general": "U, the repulsion within a d shell, and V, that with the ligands' p shells, come from their occupations' response to shifted levels, self-consistently in PBEsol, on the ground state's structure and magnetic order. A U belongs to its functional and orbitals, here the 2+ ions'. Gaps missed measured ones by 0.7 eV on average. A 3d oxide's valence top can be falsely O p, as in LiCoO₂. The DFT code calculates the states, their responses and each U and V. Our own scripts take means, gaps and orbitals' shares from its outputs, and the middle of any V that it gives only as a range.", "caveats": ["U and V are calculated, but the orbitals on which they act were chosen here partly for giving gaps nearer to some measured ones, perhaps including this crystal's."]}, "notes": ["The DFT code calculated U and V by linear response in PBEsol, in the ground state's magnetic order and with no atom moved, and repeated that until they were self-consistent."], "values": {"mean_U_by_linear_response_in_eV": 9.11, "mean_V_to_the_ligands_by_linear_response_in_eV": 0.79, "band_gap_by_PBEsol+U+V_in_eV": 3.89, "largest_moment_of_an_atom_by_PBEsol+U+V_in_μB": 0.8, "d_share_of_the_valence-band_top_by_PBEsol+U+V_in_%": 1}, "structure": {"cell": {"a": 5.948, "b": 6.005, "c": 10.464, "alpha": 77.26, "beta": 82.44, "gamma": 72.66}, "sites": [["Cu", "1a", 0, 0, 0], ["Cu", "1g", 0, 0.5, 0.5], ["H", "2i", 0.0792, 0.1904, 0.7054], ["H", "2i", 0.1222, 0.3093, 0.0946], ["H", "2i", 0.16, 0.6358, 0.8835], ["H", "2i", 0.2237, 0.788, 0.5136], ["H", "2i", 0.24, 0.6039, 0.6489], ["H", "2i", 0.2988, 0.9026, 0.3063], ["H", "2i", 0.3293, 0.1703, 0.6247], ["H", "2i", 0.333, 0.0974, 0.3737], ["H", "2i", 0.3391, 0.1824, 0.8735], ["H", "2i", 0.4267, 0.8942, 0.8896], ["S", "2i", 0.3813, 0.5109, 0.216], ["O", "2i", 0.0165, 0.7329, 0.9242], ["O", "2i", 0.1356, 0.6929, 0.5789], ["O", "2i", 0.1572, 0.2052, 0.6173], ["O", "2i", 0.2106, 0.7491, 0.1874], ["O", "2i", 0.2909, 0.0345, 0.8967], ["O", "2i", 0.3388, 0.3949, 0.3531], ["O", "2i", 0.3662, 0.3617, 0.1237], ["O", "2i", 0.3699, 0.9248, 0.3797], ["O", "2i", 0.3747, 0.4585, 0.8008]], "relaxed_in": "r²SCAN+rVV10", "starting_structure": "a calculated one from the Materials Project"}, "notes_on_the_results": {"notes": ["U: Cu1 9.27 and Cu2 8.94 eV. V: Cu–O 1.09 eV at 1.91 Å and 0.46 eV at 2.43 Å, with 0.41 to 1.00 eV at lengths between.", "Raising the d levels of one Cu atom drives electrons out of its shell at 0.0493 per eV with the potential held, and at 0.0343 once the other electrons have responded, on average over the Cu atoms. U is roughly the difference of those two rates' reciprocals.", "Occupations of the natural d orbitals, out of 1: Cu1, 9.15 electrons, majority 1.00 × 5 and minority 0.99 × 4, 0.19; Cu2, 9.18 electrons, majority 1.00 × 5 and minority 0.99 × 4, 0.22.", "Band gap: U and V give 3.89 eV, the same U alone gives 3.72 eV, and plain PBEsol gives 0.71 eV.", "Moments within atomic spheres, with U and V, with the same U alone and with neither, in turn: Cu1 0.80, 0.83 and 0.70; Cu2 0.78, 0.81 and 0.68 μB.", "Within 0.3 eV of the k-mesh's band edges, the valence band is 97% O p, and the conduction band 78% Cu d and 16% O p. Here d is counted on the 2+ ions' orbitals. So large a U sinks the filled d levels too far: the top came out mostly O p even in oxides whose real top is a 3d shell's, such as LiCoO₂, so this can't show whether the real top is d or p.", "The valence band's top is shared by the two spins, and the conduction band's bottom has the minority spin, by 1.32 eV."]}, "run_times": {"this_calculation": ["PBEsol+U+V self-consistent Hubbard parameters by DFPT with ground states and bands (42 atoms, 4 k-points, 6-point q-mesh, spin-polarised): 7.6 min on 32 vCPUs (AMD EPYC)."]}}